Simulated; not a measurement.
{"formula": "C14H10O4N2", "space_group": "P-1", "property": "orbital make-up of the electronic states", "method": {"name": "r²SCAN+rVV10, with Löwdin's projections of the states", "program": "our DFT code", "known_error": "In our tests on 61 crystals, our DFT code and VASP agreed within 0.05 eV on a centre and 1 point on a share nine times in ten, but another choice of orbitals often changes a share by 10 to 60% of itself, and typically moves a centre by 0.1 eV, or by 0.3 for an early metal's d and 0.7 for a metal's p."}, "notes": ["Our DFT code projects the states on free atoms' orbitals, made orthogonal by Löwdin's method, and our own script averages over energy, so counts and shares are approximate.", "A shell's centre is the mean energy of the middle 80% of its filled states, over all its element's atoms, and its marks are the means around their 10% and 90% points. Its count includes its share of the bonds, so a formally empty shell has one too.", "Energies are from the valence-band top, and states are counted down to −12 eV. A shell may have gaps between its marks, so its centre is a mean and needn't be a level. Weight in a distant band can pull a mark far out, and the centre too.", "The shares of the highest filled and the lowest empty state are means over any states that are degenerate with them. Those within 0.3 eV can differ, since a flatter band nearby can outweigh that state.", "The rest of the states lies in shells that aren't named, such as most elements' outer s, or in no orbital, as between the atoms."], "caution": "Some of these results are doubtful; see the notes after them.", "values": {"filled_shells": {"C 2p": {"electrons_per_atom": 2.6, "centre_eV": -5.0, "lower_mark_eV": -9.6, "upper_mark_eV": -1.1}, "H 1s": {"electrons_per_atom": 0.6, "centre_eV": -6.16, "lower_mark_eV": -10.3, "upper_mark_eV": -3.1}, "O 2p": {"electrons_per_atom": 4.6, "centre_eV": -4.53, "lower_mark_eV": -9.0, "upper_mark_eV": -1.7}, "N 2p": {"electrons_per_atom": 3.2, "centre_eV": -4.16, "lower_mark_eV": -8.5, "upper_mark_eV": -0.1}}, "shares_within_0.3_eV_of_the_valence_band_top_percent": {"N 2p": 67, "C 2p": 12, "H 1s": 2, "the rest": 19}, "shares_within_0.3_eV_of_the_conduction_band_bottom_percent": {"C 2p": 50, "N 2p": 39, "O 2p": 8, "the rest": 2}, "shares_of_the_highest_filled_state_percent": {"N 2p": 69, "C 2p": 11, "H 1s": 1, "the rest": 19}, "shares_of_the_lowest_empty_state_percent": {"C 2p": 50, "N 2p": 39, "O 2p": 8, "the rest": 3}}, "structure": {"cell": {"a": 3.623, "b": 6.133, "c": 12.697, "alpha": 79, "beta": 88.36, "gamma": 86.21}, "sites": [["C", "2i", 0.0492, 0.4522, 0.2315], ["C", "2i", 0.0986, 0.5626, 0.1258], ["C", "2i", 0.1326, 0.5537, 0.3155], ["C", "2i", 0.238, 0.7751, 0.104], ["C", "2i", 0.2725, 0.7645, 0.2941], ["C", "2i", 0.3259, 0.8746, 0.1879], ["C", "2i", 0.3712, 0.8714, 0.3831], ["H", "2i", 0.061, 0.711, 0.7538], ["H", "2i", 0.0932, 0.4701, 0.3977], ["H", "2i", 0.2771, 0.8565, 0.0213], ["H", "2i", 0.3567, 0.8467, 0.5365], ["H", "2i", 0.4373, 0.0377, 0.1728], ["O", "2i", 0.2724, 0.7672, 0.479], ["O", "2i", 0.4643, 0.9548, 0.632], ["N", "2i", -0.0011, 0.5555, 0.9529]], "relaxed_in": "r²SCAN+rVV10", "starting_structure": "a measured one from the Crystallography Open Database"}, "ground_state": {"method": "r²SCAN+rVV10", "program": "our DFT code", "energy_above_hull_meV_per_atom": 247, "magnetic_order": "none"}, "notes_on_the_results": {"notes": ["What a shell has below the lowest energy that is counted, as in the 2s bands of N, O and F, is left out, so its count can be short. That limit may run through a band here, so the marks and centres of H 1s may depend on it.", "The remaining notes are on the crystal's structure and ground state.", "Its volume ends 7% smaller than in the measured structure from which it began. The calculation leaves out thermal and zero-point expansion.", "In our tests on crystals of molecules, so narrow a gap in r²SCAN+rVV10 was typically 25 to 40% narrower than HSE06's, which may itself be too narrow."]}, "run_times": {"this_property": ["Our DFT code, r²SCAN+rVV10 single point with density of states (30 atoms, 84 k-points, 675-point k-mesh for the density of states): 48 s on 16 vCPUs (AMD EPYC)."]}}